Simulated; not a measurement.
{"formula": "Fe5Ni", "space_group": "P4/mmm", "property": "Bader charges", "method": {"name": "r²SCAN, with Bader's analysis of the density", "program": "our DFT code", "known_error": "In our tests on over 100 crystals, our DFT code's and VASP's mean charges of an element differed by 0.01 e in the median, and by about 0.3 e at most, in perchlorates, where our DFT code's match a calculation with all the electrons."}, "notes": ["Sites are numbered by element in the order of the structure's list, and are given only where an element's atoms differ by 0.05 e or more.", "A Bader charge is not an oxidation state: in a salt it's usually smaller, and in an alloy it also counts how the atoms share the space.", "Our own script averages the atoms' charges, and gives any maximum of the density on a bond between two like atoms of a non-metal or metalloid to those atoms.", "Electrons between the atoms, as in an electride, count as an atom's unless the density has a maximum there.", "The remaining notes are on the crystal's structure and ground state.", "r²SCAN puts the magnetic metals Cr, Fe and Co too low in energy beside many of their compounds, so one that has been made can seem unstable, most of all where that element is among its competing phases.", "r²SCAN can give a metal moments that are too large, or that the real one lacks, and can choose the wrong order."], "caution": "The crystal's structure or ground state is in some doubt; see the notes after the results.", "values": {"mean_charges_e": {"Fe": 0.07, "Ni": -0.33}, "charges_of_unlike_sites_e": {"Fe1": 0.0, "Fe2": 0.15, "Fe3": 0.01}, "mean_basin_volumes_Å3": {"Fe": 11.8, "Ni": 11.5}}, "structure": {"cell": {"a": 2.475, "c": 11.51}, "sites": [["Fe", "1a", 0, 0, 0], ["Fe", "2g", 0, 0, 0.345], ["Fe", "2h", 0.5, 0.5, 0.1733], ["Ni", "1d", 0.5, 0.5, 0.5]], "relaxed_in": "r²SCAN", "starting_structure": "a calculated one from the Alexandria database"}, "ground_state": {"method": "r²SCAN", "program": "our DFT code", "energy_above_hull_meV_per_atom": 63, "magnetic_order": "ferromagnetic"}, "notes_on_the_results": {"notes": ["The remaining notes are on the crystal's structure and ground state.", "Another structure of this formula, one from Alexandria in space group Cmmm, lies 55 meV per atom below the crystal."]}, "run_times": {"this_property": ["Our DFT code, r²SCAN single point with Bader charges (6 atoms, 1,176 k-points, spin-polarised): 50 s on 4 vCPUs (AMD EPYC)."]}}